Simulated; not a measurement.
{"formula": "La2Zn2Ge3", "space_group": "Cmcm", "property": "orbital make-up of the electronic states", "method": {"name": "r²SCAN, with Löwdin's projections of the states", "program": "our DFT code", "known_error": "In our tests on 61 crystals, our DFT code and VASP agreed within 0.05 eV on a centre and 1 point on a share nine times in ten, but another choice of orbitals often changes a share by 10 to 60% of itself, and typically moves a centre by 0.1 eV, or by 0.3 for an early metal's d and 0.7 for a metal's p."}, "notes": ["Our DFT code projects the states on free atoms' orbitals, made orthogonal by Löwdin's method, and our own script averages over energy, so counts and shares are approximate.", "A shell's centre is the mean energy of the middle 80% of its filled states, over all its element's atoms, and its marks are the means around their 10% and 90% points. Its count includes its share of the bonds, so a formally empty shell has one too.", "In our tests against measurement (in arXiv:1505.05245 and arXiv:2007.11150), r²SCAN put the d states of Zn and Cd 1.6 to 3.2 eV too high.", "Energies are from the Fermi level, and states are counted down to −12 eV, or −17 for La 5d, Zn 3d, Ge 4s and Ge 4p. A shell may have gaps between its marks, so its centre is a mean and needn't be a level. Weight in a distant band can pull a mark far out, and the centre too.", "Densities of states are of both spins, and are converged to about 5%, except beside narrow peaks and in dips. Those at the Fermi level are averaged over about 0.1 eV, so beside a steep edge they take in its tail.", "The rest of the states lies in shells that aren't named, such as most elements' outer s, or in no orbital, as between the atoms. Most metals' empty p shells aren't projected on, so their neighbours' counts and shares take in part of that weight.", "The d shell of La is wide enough to take in part of the neighbours' states, so its weight in the filled states and at the Fermi level can be too high.", "The f shell of La is empty in the free atom, so its count is mixed in from other states, and its weight in the filled states and at the Fermi level depends much on the projection."], "structure": {"cell": {"a": 4.452, "b": 19.565, "c": 7.006}, "sites": [["La", "4c", 0, 0.046, 0.25], ["La", "4c", 0, 0.8383, 0.25], ["Zn", "8f", 0, 0.3178, 0.5641], ["Ge", "4c", 0, 0.2145, 0.25], ["Ge", "8f", 0, 0.4368, 0.0701]], "relaxed_in": "r²SCAN", "starting_structure": "a calculated one from the Alexandria database"}, "values": {"filled_shells": {"La 5d": {"electrons_per_atom": 2.3, "centre_eV": -2.62, "lower_mark_eV": -8.2, "upper_mark_eV": -0.3}, "La 4f": {"electrons_per_atom": 0.2, "centre_eV": -1.68, "lower_mark_eV": -5.6, "upper_mark_eV": -0.1}, "Zn 3d": {"electrons_per_atom": 9.9, "centre_eV": -7.96, "lower_mark_eV": -8.3, "upper_mark_eV": -7.6}, "Ge 4s": {"electrons_per_atom": 1.4, "centre_eV": -8.84, "lower_mark_eV": -10.6, "upper_mark_eV": -4.2}, "Ge 4p": {"electrons_per_atom": 3.1, "centre_eV": -2.99, "lower_mark_eV": -6.6, "upper_mark_eV": -1.1}}, "states_at_the_fermi_level_per_eV_per_atom": 0.45, "mean_states_per_eV_per_atom_in_ranges_from_the_fermi_level": {"−1.5 to 0 eV": 0.33, "−0.3 to 0 eV": 0.47, "0 to 0.3 eV": 0.42, "0 to 1.5 eV": 0.55}, "shares_at_the_fermi_level_percent": {"La 5d": 38, "Ge 4p": 32, "La 4f": 8, "Ge 4s": 5, "Zn 3d": 1, "the rest": 15}, "states_at_the_fermi_level_per_eV_per_atom_of_its_element": {"La 5d": 0.6, "La 4f": 0.13, "Zn 3d": 0.013, "Ge 4s": 0.054, "Ge 4p": 0.34}}, "ground_state": {"method": "r²SCAN", "program": "our DFT code", "energy_above_hull_meV_per_atom": 85, "magnetic_order": "none"}, "notes_on_the_results": {"notes": ["Within 1.5 eV of the Fermi level the density of states, per eV and atom and averaged over about 0.1 eV, is highest (0.86) at the upper end of that range. Within 1.5 eV of the Fermi level it is lowest (0.23) at −1.15 eV."]}, "run_times": {"this_property": ["Our DFT code, r²SCAN single point with density of states (14 atoms, 320 k-points, 2,250-point k-mesh for the density of states): 3.0 min on 16 vCPUs (Intel Xeon)."]}}